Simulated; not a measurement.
{"material": "4 layers of BN, stacked as Ab Bc Ab Bc, in a vertical field", "series": ["4 layers of BN, stacked as Ab Bc Ab Bc: the vertical field changes"], "method": "Plane-wave PAW DFT in VASP, for free-standing layers, in r²SCAN+rVV10, rev-vdW-DF2 and LDA at 550 eV and 15×15 k-points. Each method's structures were relaxed with no field or carriers, and their atoms are held, so only the electrons respond. A uniform field is applied across the layers, with a dipole correction. The stated field is the one in the vacuum, which is D/ε₀, and is positive upward. HSE06 gives single points on the r²SCAN+rVV10 structures, at 450 eV and 12×12 k-points. Levels are generalised Kohn–Sham ones, on the mesh and the lines of symmetry, or for HSE06 on its mesh and at the main method's edges and valleys. There is no spin or spin–orbit coupling. Each layer's type of structure is assumed, and it may never have been made in that form. The FFT grids are set by hand, so that compared runs share them, and VASP warns wherever one is under its accurate size.", "definitions": "A stacking's letters are its planes' sites from the bottom, with capitals for the anions and a space between layers. The potential's step is the electrostatic potential in the vacuum above less that below, and so is positive where the dipole points up. Here the applied field's own drop is taken out, so the step has the layers' own dipole and the induced one. The screened thickness is the step's slope against the field, which for a uniform slab is its thickness times 1 − 1/ε. A gap is null where it wasn't calculated, or where the vacuum's own levels come near the conduction edge. Each list runs over the stated points.", "known_errors": ["The response to a field wasn't checked against measurements. With no field, r²SCAN+rVV10's steps are 10% off measured ones in bilayers and 20% in thicker stacks, for BN and dichalcogenides. It puts MoS₂'s above those of WS₂, MoSe₂ and WSe₂, where the one study of all four puts it lowest.", "With the atoms held, the lattice's own response is missing.", "Band edges and gaps weren't checked against measurements. These methods' gaps, HSE06's included, are usually under a free layer's quasiparticle gap."], "fields_V_per_nm": [-2, -1, -0.4, 0, 0.4, 1, 2], "stack": {"potential's_step_mV": {"r²SCAN+rVV10": [-1528.7, -706.5, -213.0, 115.9, 444.9, 938.3, 1761.0], "rev-vdW-DF2": [-1540.4, -703.5, -201.1, 133.8, 468.4, 970.8, 1808.4], "LDA": [-1515.0, -681.9, -181.7, 151.6, 484.9, 985.1, 1819.1], "HSE06": [-1501.6, null, null, 109.6, null, null, 1722.0]}, "screened_thickness_A": {"r²SCAN+rVV10": 8.22, "rev-vdW-DF2": 8.37, "LDA": 8.34, "HSE06": 8.06}, "gap_eV": {"r²SCAN+rVV10": [null, null, 4.862, 4.941, 4.942, 4.837, null], "rev-vdW-DF2": [null, null, 4.236, 4.314, 4.325, 4.229, null], "LDA": [3.689, 3.976, 4.122, 4.2, 4.215, 4.129, 3.901], "HSE06": [null, null, null, 5.678, null, null, null]}}, "r²SCAN+rVV10_structure_of_the_stack": {"cell_A": [[2.1632, -1.2489, 0.0], [2.1632, 1.2489, 0.0], [0.0, 0.0, 24.0]], "fractional_positions": {"N": "0.0000 0.0000 0.2954; 0.3333 0.3333 0.4320; 0.0000 0.0000 0.5680; 0.3333 0.3333 0.7045", "B": "0.3333 0.3333 0.2955; 0.6667 0.6667 0.4320; 0.3333 0.3333 0.5680; 0.6667 0.6667 0.7045"}}, "run_times": ["r²SCAN+rVV10 relaxation in VASP, 2 runs (2 atoms): 38 to 69 s each on 8 vCPUs (AMD EPYC).", "r²SCAN+rVV10 relaxation in VASP (8 atoms): 348 s on 16 vCPUs (Intel Xeon).", "r²SCAN+rVV10 single point and bands in a field in VASP, 6 runs (8 atoms): 76 to 234 s each on 32 vCPUs (AMD EPYC, Intel Xeon).", "r²SCAN+rVV10 single point and bands in VASP (8 atoms): 142 s on 32 vCPUs (AMD EPYC).", "rev-vdW-DF2 relaxation in VASP, 2 runs (2 to 8 atoms): 56 to 186 s each on 8 vCPUs (AMD EPYC).", "rev-vdW-DF2 single point and bands in a field in VASP, 6 runs (8 atoms): 83 to 138 s each on 16 vCPUs (AMD EPYC, Intel Xeon).", "rev-vdW-DF2 single point and bands in VASP (8 atoms): 77 s on 16 vCPUs (Intel Xeon).", "LDA relaxation in VASP, 2 runs (2 to 8 atoms): 17 to 144 s each on 8 vCPUs (AMD EPYC, Intel Xeon).", "LDA single point and bands in a field in VASP, 6 runs (8 atoms): 52 to 153 s each on 16 vCPUs (AMD EPYC, Intel Xeon).", "LDA single point and bands in VASP (8 atoms): 55 s on 16 vCPUs (AMD EPYC).", "HSE06-D3(BJ) single point in VASP, 3 runs (8 atoms): 345 to 604 s each on 32 vCPUs (AMD EPYC)."]}